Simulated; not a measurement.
{"formula": "HfNiSn", "space_group": "F-43m", "property": "point defect", "of": {"defect": "Sn vacancy"}, "method": {"name": "DD-RSH-CAM supercell at one k-point, with the atoms held where r²SCAN left them after a search in PBEsol, and corrected for its size", "program": "VASP 6.6.1, with our DFT code for the band gap and the permittivities, and pydefect 0.10.1 for the correction"}, "notes": ["The remaining notes are on the crystal's structure and ground state.", "In an intermetallic compound, boride, carbide or silicide of a transition metal, the gap in r²SCAN can be too wide as well as too narrow."], "caution": "Some of these results are doubtful; see the notes after them.", "values": {"host_band_gap_eV": 0.18, "stable_charges": [2, 1, 0], "further_charges_may_be_stable": true, "transition_levels": [{"charges": "+2/+1", "above_valence_band_eV": null, "below_conduction_band_eV": null}, {"charges": "+1/0", "above_valence_band_eV": null, "below_conduction_band_eV": null}]}, "structure": {"cell": {"a": 6.077}, "sites": [["Hf", "4a", 0, 0, 0], ["Ni", "4c", 0.25, 0.25, 0.25], ["Sn", "4b", 0.5, 0.5, 0.5]], "relaxed_in": "r²SCAN", "starting_structure": "a calculated one from the Materials Project"}, "ground_state": {"method": "r²SCAN", "program": "our DFT code", "energy_above_hull_meV_per_atom": 0, "magnetic_order": "none"}, "notes_on_the_results": {"notes": ["Charges from +2 to −2 were calculated, in a supercell of 48 atoms whose images lie 10.5 Å apart. There, at one mean-value k-point, away from Γ, VASP relaxed 13 defect structures with PBEsol, and then, with r²SCAN, the best at each charge that the defect held. A relaxation stops, often at its first step in the second functional, once it is predicted to gain under 4 meV more in the first or 8 meV in the second, and that gain is counted. One that runs out of steps may have up to 50 meV left. The size correction (after Kumagai and Oba) uses a static permittivity of 23.", "VASP then ran DD-RSH-CAM on three of the defect's structures and on the perfect cell, with the atoms held. Those are the states that were stable in r²SCAN or might become so, and the hybrid hasn't tested any other charge. The valence-band top is the perfect cell's highest level, moved by r²SCAN's step from its k-point to the true top, and the gap of 0.2 eV is DD-RSH-CAM's by our DFT code. These values leave out spin–orbit coupling, which narrows the ground state's gap by 0.07 eV. DD-RSH-CAM's share of exact exchange falls from 100% at short range to 5% at long range, which is the inverse of the crystal's electronic permittivity, and is half way between at 0.3 Å. Where a band edge is made of d levels whose shell isn't full, DD-RSH-CAM's gap can be far too wide: by 1 to 3 eV in the monoxides from MnO to NiO (Liu et al., 2020, J. Phys.: Condens. Matter 32, 015502). In our tests it is 0.7 eV too wide in TiO₂, whose shell is empty, and in LiCoO₂, whose cobalt has no moment, it is 6.5 eV where HSE06 gives 4.2.", "A carrier that is widely spread in r²SCAN isn't shown to be localised in the hybrid. In so small a cell its exchange with itself and the size correction then make its level too deep, so that isn't settled.", "As the Fermi level rises through the gap, the defect's charge goes from +2 to +1, then 0. (+2/+1) isn't settled, and came out 0.00 eV above the valence-band top and 0.17 eV below the conduction-band bottom. (+1/0) isn't settled: at a charge of 0, a further electron may well be held like the one before it, but this method can't show by how much. It isn't known whether the defect can turn negative.", "Counting from the valence-band top, the study from r²SCAN's energies, in HSE06's gap of 0.5 eV, has (+2/+1) at 0.02 eV; (+1/0) at 0.22 eV. That puts (+2/+1) 0.44 eV and (+1/0) 0.25 eV below HSE06's conduction-band bottom.", "At a charge of +1, with one unpaired electron, its 4 nearest Ni (at first 2.63 Å away) move by under 0.05 Å on average, and its 6 nearest Hf (at first 3.04 Å away) move by under 0.05 Å on average. At a charge of +2, its 4 nearest Ni (at first 2.63 Å away) move by under 0.05 Å on average, and its 6 nearest Hf (at first 3.04 Å away) move about 0.05 Å outwards.", "This method has missed carriers that trap themselves on low-spin Co in its oxides, so it may miss one on Ni here, and a level near a band edge may in truth be deeper. That near the valence-band top, and at so high a charge, (+2/+1) may not lie in the gap at all, given the error of the correction for the cell's size.", "These further numbers aren't settled. By DD-RSH-CAM's own states, at +2, +1 and 0, (+1/0) lies 0.05 eV inside the conduction band.", "In r²SCAN another spin lay about as low at a charge of 0. The hybrid wasn't run with that spin, so such a charge may be more stable than it seems here.", "The remaining notes are on the crystal's structure and ground state.", "Learned potentials relaxed some other structures of this formula and put them higher, and DFT didn't calculate them, so one may still be lower."], "on_the_method": {"known_error": "This sort of defect wasn't checked systematically, but donors' levels deeper than 0.1 eV were 0.4 eV from measured ones on average, and anion vacancies' 0.2 eV."}}, "run_times": {"this_property": ["Our DFT code, r²SCAN DFPT permittivity and Born charges with their ground state (3 atoms, 7×7×7 k-mesh, further k-points of its own for the field's response): 21 s on 4 vCPUs (AMD EPYC).", "Our DFT code, RPA@r²SCAN dielectric matrix at one q-point with its ground state (3 atoms, 2×2×2 k-mesh, 504 empty bands, 150 eV screening cutoff): 9 s on 4 vCPUs (Intel Xeon).", "Our DFT code, DD-RSH-CAM single point (3 atoms, 7×7×7 k-mesh): 29 s on 16 vCPUs (Intel Xeon).", "Our DFT code, DD-RSH-CAM's screened stand-in single point with band energies (3 atoms, 7×7×7 k-mesh, bands at 2 k-points): 47 s on 16 vCPUs (Intel Xeon).", "Our DFT code, r²SCAN single point (3 atoms, 6×6×6 k-mesh): 5 s on 4 vCPUs (AMD EPYC).", "Our DFT code, HSE06 single point with band energies (3 atoms, 7×7×7 k-mesh, bands at 2 k-points): 20 s on 16 vCPUs (AMD EPYC).", "Our DFT code, r²SCAN single point with band energies (3 atoms, 7×7×7 k-mesh, bands at 4 k-points): 5 s on 4 vCPUs (AMD EPYC).", "Our DFT code, r²SCAN DFPT Γ-point phonons, permittivity and Born charges with their ground state (3 atoms, 7×7×7 k-mesh, further k-points of its own for the field's response): 38 s on 4 vCPUs (Intel Xeon Platinum 8259CL).", "pydefect, finite-size charge corrections, 17 runs: 2 to 4 s each on 4 vCPUs, summing to 40 s.", "Its runs, timed or not, include those on the perfect crystal, and the semilocal search for the defect's structures."]}}